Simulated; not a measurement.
{"formula": "NbFeSb", "space_group": "F-43m", "property": "shifts of the vibrations at Γ with pressure", "method": {"name": "harmonic modes at Γ, from force constants by perturbation theory in r²SCAN, in cells with 2% less and more volume, with the shape and atoms relaxed", "program": "The DFT code, with our own scripts for the modes and their slopes", "known_error": "In our tests on 14 insulators without moments, half of 62 measured slopes, all under 10 cm⁻¹ per GPa, were met within 0.4, and nine in ten within 1.1."}, "notes": ["A Grüneisen parameter is −d ln ν/d ln V, and a slope is that times the frequency over the bulk modulus, both at zero pressure and 0 K.", "Polar modes are taken at their transverse frequencies.", "In our tests, two codes' Grüneisen parameters differed by up to 0.15 for lines above 170 cm⁻¹, and mostly by up to 0.4 for those from 90 to 150, and none under 90 was compared.", "The values leave out spin–orbit coupling."], "caution": "The crystal's structure or ground state is in some doubt; see the notes after the results.", "values": {"highest_mode_slope_cm-1_per_GPa": 2.8, "highest_mode_gruneisen_parameter": 1.87, "least_gruneisen_parameter_of_modes_from_50_cm-1": 1.87, "modes": [{"frequency_cm-1": 209, "symmetry": "T2", "allowed_in": "Raman and infrared", "gruneisen_parameter": 1.94, "slope_cm-1_per_GPa": 2.3, "kinetic_energy_and_motion": "Nb 58%, Sb 42%"}, {"frequency_cm-1": 266, "symmetry": "T2", "allowed_in": "Raman and infrared", "gruneisen_parameter": 1.87, "slope_cm-1_per_GPa": 2.8, "kinetic_energy_and_motion": "Fe 79%; stretches Fe–Sb"}], "bulk_modulus_GPa": 179}, "structure": {"cell": {"a": 5.925}, "sites": [["Nb", "4a", 0, 0, 0], ["Fe", "4c", 0.25, 0.25, 0.25], ["Sb", "4b", 0.5, 0.5, 0.5]], "relaxed_in": "r²SCAN", "starting_structure": "a calculated one from the Materials Project"}, "ground_state": {"method": "r²SCAN", "program": "dft", "energy_above_hull_meV_per_atom": 0, "magnetic_order": "none"}, "notes_on_the_results": {"notes": ["A separate calculation of its harmonic spectrum, by frozen waves, found no imaginary mode at its own wavevectors.", "The remaining notes are on the crystal's structure and ground state.", "Without spin–orbit coupling, a narrow gap in r²SCAN of a compound of Sb, Te, Hg or Tl can be too wide as well as too narrow."]}, "run_times": {"this_property": ["r²SCAN relaxation in a fixed cell (3 atoms, 9×9×9 k-mesh, 1 step): 4 s on 4 vCPUs (AMD EPYC).", "r²SCAN relaxation in a fixed cell, 2 runs (3 atoms, 9×9×9 k-mesh, 1 step): 6 s each on 4 vCPUs (AMD EPYC).", "r²SCAN DFPT Γ-point phonons with their ground state, 3 runs (3 atoms, 432 k-points): 11 to 12 s each on 4 vCPUs (AMD EPYC), summing to 35 s.", "Together these used 3.4 vCPU-minutes."]}}